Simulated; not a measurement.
{"formula": "Ho2OsB6", "space_group": "Pbam", "property": "Bader charges", "method": {"name": "r²SCAN, with Bader's analysis of the density", "program": "our DFT code", "known_error": "In our tests on ten compounds of lanthanides with 4f in the core, our DFT code's charge on the lanthanide was 0.03 to 0.08 e higher than VASP's, and no other element's differed by more."}, "notes": ["Sites are numbered by element in the order of the structure's list, and are given only where an element's atoms differ by 0.05 e or more.", "A Bader charge is not an oxidation state: in a salt it's usually smaller, and in an alloy it also counts how the atoms share the space.", "Our own script averages the atoms' charges, and gives any maximum of the density on a bond between two like atoms of a non-metal or metalloid to those atoms.", "Electrons between the atoms, as in an electride, count as an atom's unless the density has a maximum there.", "The values leave out spin–orbit coupling.", "The remaining notes are on the crystal's structure and ground state.", "Ho is calculated as trivalent, with its 4f electrons held in the core, so their moment and levels are left out. Its PAW file is pslibrary's, regenerated with an added f projector that was set by agreement with VASP.", "The ground state's values with spin–orbit coupling are our DFT code's without it, plus the changes that VASP finds in r²SCAN, since our DFT code can't add it with our PAW files that hold 4f electrons in the core."], "structure": {"cell": {"a": 9.107, "b": 11.473, "c": 3.638}, "sites": [["Ho", "4g", 0.056, 0.1265, 0], ["Ho", "4g", 0.1783, 0.4139, 0], ["Os", "4g", 0.1373, 0.6786, 0], ["B", "4h", 0.017, 0.2869, 0.5], ["B", "4h", 0.0535, 0.5671, 0.5], ["B", "4h", 0.1103, 0.9694, 0.5], ["B", "4h", 0.1318, 0.8144, 0.5], ["B", "4h", 0.2094, 0.2331, 0.5], ["B", "4h", 0.2474, 0.5799, 0.5]], "relaxed_in": "r²SCAN", "starting_structure": "a calculated one from the Materials Project"}, "values": {"mean_charges_e": {"Ho": 1.66, "Os": -0.13, "B": -0.53}, "charges_of_unlike_sites_e": {"Ho1": 1.57, "Ho2": 1.74, "B1": -0.5, "B2": -0.44, "B3": -0.8, "B4": -0.46, "B5": -0.5, "B6": -0.49}, "mean_basin_volumes_Å3": {"Ho": 13.0, "Os": 15.9, "B": 8.8}}, "ground_state": {"method": "r²SCAN", "program": "our DFT code", "energy_above_hull_meV_per_atom": 0, "magnetic_order_without_4f_moments": "none"}, "run_times": {"this_property": ["Our DFT code, r²SCAN single point with Bader charges (36 atoms, 240 k-points): 39 s on 16 vCPUs (AMD EPYC)."]}}